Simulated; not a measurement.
{"material": "amorphous Mg₀.₅Ta₀.₅O₁.₀₇N₀.₄₆ on GaN", "family": "amorphous insulators on GaN and silicon carbide", "design": {"channel": "GaN", "host": "Ta", "guest": "Mg", "share": 0.5, "nitrogen": 0.3}, "what": "one cell of amorphous Mg₀.₅Ta₀.₅O₁.₀₇N₀.₄₆", "formula": "Mg22Ta22N20O47", "method": "Quenched from the melt with the learned potential PET-MAD, which also gave the vibrations, and relaxed with its cell in r²SCAN (our DFT code). The gap with vibrations is from one snapshot, so its difference from the gap at rest is noisy. A gap is at Γ. It passes over one filled level for every 20 anions, and up to as many empty ones that are spread over fewer than ten atoms. The optical permittivity is from r²SCAN in VASP.", "check_against_measurements": {"summary": "Barriers for holes were compared with 18 photoemission values from three groups, mostly of simple oxides on GaN. A change of insulator within one group's values was 0.63 eV off, against 1.03 eV for predicting no change, but among the metal oxides alone it was hardly better than predicting no change. Barriers for electrons failed the same check (1.6 eV off, no better than no change), and oxynitrides, the interface's own dipole and the other properties are unchecked.", "properties": {"barrier for holes": {"bar": "missed, with an error in a change of 0.63 eV, where 0.5 was allowed and predicting no change gives 1.03", "least_change_taken_as_resolved": "0.65 eV"}}, "failed": {"barrier for electrons": "an error in a change of 1.63 eV, against a bar of 0.50 and 1.60 for predicting no change"}}, "known_limit": "Against 12 measured cases on GaN and SiC, ten of this method's conduction edges were within about 0.8 eV, as often high as low. MgO's was about 3 eV too low, and that of an oxide of Al and Ti 1.5 eV too high. So a change in the barrier for electrons between insulators was no better than predicting none.", "caveats": ["By our own rule, a cell is partly crystallised if its cations' strongest Bragg peak is over half a perfect crystal's. Glassy ones have 0.15 to 0.4 of it, and some lie between.", "The hybrid's gaps of these glasses can miss those of real films by about 2 eV either way. Silica's is 9.9 eV against a measured 8.9 (Afanas'ev and Stesmans, 2000), and MgO's barriers on GaN are 2.3 eV for holes and 0.1 for electrons, against a measured 1.2 and 2.8 (Supardan and colleagues, 2019)."], "quench_ps": 13.8, "partly_crystallised": false, "density_g_cm3": 6.297, "optical_permittivity_zz": 4.182, "gap_ev": {"r2scan": 3.266, "hse06": 4.103, "dielectric_dependent_pbe0": 4.77, "dielectric_dependent_pbe0_with_vibrations": 4.584}, "cations": {"Mg": {"anions_around": 4.909, "median_bond_angstrom": 2.078}, "Ta": {"anions_around": 5.409, "median_bond_angstrom": 1.985}}, "largest_force_left_ev_angstrom": 0.05, "structure_from_learned_potential": {"lattice_angstrom": [[11.365, 0.0, 0.0], [0.0, 11.365, 0.0], [0.0, 0.0, 11.365]], "sites_fractional": [["O", 0.2082, 0.3233, 0.232], ["O", 0.9064, 0.3067, 0.5811], ["O", 0.483, 0.0548, 0.76], ["Mg", 0.429, 0.5993, 0.4646], ["N", 0.7102, 0.6848, 0.6842], ["Ta", 0.485, 0.3408, 0.5], ["Mg", 0.1142, 0.2702, 0.9247], ["O", 0.7802, 0.3236, 0.3502], ["Ta", 0.7761, 0.3773, 0.5055], ["Ta", 0.7369, 0.6179, 0.0626], ["O", 0.1954, 0.6286, 0.7803], ["O", 0.7456, 0.9972, 0.122], ["N", 0.6381, 0.7342, 0.1383], ["N", 0.9583, 0.923, 0.2187], ["O", 0.271, 0.6583, 0.995], ["Ta", 0.6971, 0.0756, 0.5457], ["Mg", 0.2871, 0.9259, 0.2513], ["Ta", 0.581, 0.185, 0.7867], ["O", 0.3303, 0.0214, 0.5747], ["Ta", 0.7995, 0.8316, 0.7241], ["O", 0.4523, 0.7604, 0.8848], ["Mg", 0.3138, 0.1864, 0.2534], ["Mg", 0.471, 0.5882, 0.9593], ["Mg", 0.3013, 0.3333, 0.0685], ["O", 0.6377, 0.4058, 0.5956], ["N", 0.3601, 0.4503, 0.9146], ["O", 0.4919, 0.5576, 0.7543], ["O", 0.8289, 0.1074, 0.4621], ["Mg", 0.3108, 0.0596, 0.7452], ["O", 0.5823, 0.1063, 0.9533], ["N", 0.9608, 0.7594, 0.6936], ["O", 0.3297, 0.9636, 0.9033], ["Mg", 0.3236, 0.6698, 0.154], ["O", 0.2176, 0.862, 0.3957], ["N", 0.8205, 0.5309, 0.4796], ["O", 0.4598, 0.5382, 0.1283], ["Ta", 0.1106, 0.6752, 0.6336], ["N", 0.7085, 0.5057, 0.1893], ["Mg", 0.2663, 0.7955, 0.8784], ["N", 0.7138, 0.1399, 0.7008], ["O", 0.9062, 0.2131, 0.1717], ["Mg", 0.1152, 0.4674, 0.2075], ["N", 0.9777, 0.2921, 0.8132], ["N", 0.1388, 0.6829, 0.206], ["O", 0.9481, 0.4708, 0.2469], ["Ta", 0.8004, 0.8415, 0.1995], ["Mg", 0.8662, 0.5951, 0.6435], ["Mg", 0.05, 0.9187, 0.4043], ["Mg", 0.5049, 0.944, 0.8966], ["N", 0.5371, 0.441, 0.3672], ["O", 0.8167, 0.729, 0.3227], ["O", 0.6522, 0.8604, 0.8185], ["Ta", 0.8314, 0.3571, 0.876], ["O", 0.6471, 0.5952, 0.9223], ["Mg", 0.2182, 0.3549, 0.4131], ["Ta", 0.8295, 0.3634, 0.1957], ["O", 0.4, 0.0384, 0.3126], ["N", 0.3678, 0.4603, 0.5643], ["O", 0.1355, 0.4241, 0.0209], ["Ta", 0.7057, 0.1431, 0.06], ["O", 0.1963, 0.8404, 0.7007], ["O", 0.2604, 0.1948, 0.9692], ["O", 0.8227, 0.4762, 0.7634], ["O", 0.1627, 0.5159, 0.379], ["Ta", 0.054, 0.3617, 0.6666], ["Mg", 0.6258, 0.8105, 0.516], ["O", 0.1995, 0.3849, 0.7669], ["O", 0.5612, 0.9684, 0.5037], ["N", 0.6685, 0.2812, 0.1438], ["O", 0.1249, 0.2784, 0.5445], ["O", 0.2588, 0.6794, 0.5441], ["Ta", 0.5357, 0.7855, 0.2564], ["O", 0.4326, 0.2901, 0.1688], ["Mg", 0.6501, 0.4856, 0.7533], ["Ta", 0.1946, 0.0334, 0.982], ["O", 0.1264, 0.8717, 0.9684], ["O", 0.0363, 0.1162, 0.0101], ["Ta", 0.3729, 0.4229, 0.7267], ["O", 0.4036, 0.8317, 0.1645], ["O", 0.5715, 0.6943, 0.4035], ["O", 0.7626, 0.9023, 0.583], ["Ta", 0.1928, 0.6815, 0.3632], ["Ta", 0.5545, 0.7219, 0.7543], ["O", 0.8524, 0.4366, 0.0181], ["N", 0.193, 0.0417, 0.1562], ["Mg", 0.0411, 0.7892, 0.096], ["N", 0.4616, 0.2879, 0.7035], ["Ta", 0.4364, 0.0873, 0.4642], ["O", 0.363, 0.6767, 0.3246], ["O", 0.6431, 0.8981, 0.298], ["O", 0.4762, 0.7781, 0.623], ["O", 0.8128, 0.1882, 0.9428], ["O", 0.0592, 0.1055, 0.3493], ["Mg", 0.3089, 0.8491, 0.5573], ["Mg", 0.9443, 0.1119, 0.8625], ["Ta", 0.5445, 0.4086, 0.2014], ["Mg", 0.9903, 0.16, 0.4961], ["O", 0.66, 0.3355, 0.8525], ["Mg", 0.9414, 0.6076, 0.3669], ["N", 0.5832, 0.1925, 0.4907], ["Ta", 0.0556, 0.9382, 0.7148], ["O", 0.0318, 0.9952, 0.5643], ["N", 0.3613, 0.2431, 0.4323], ["O", 0.0462, 0.7199, 0.4613], ["Ta", 0.0245, 0.0791, 0.1912], ["Mg", 0.697, 0.5864, 0.3557], ["O", 0.8992, 0.9597, 0.7961], ["N", 0.0391, 0.5239, 0.6298], ["Ta", 0.2166, 0.5255, 0.9141], ["N", 0.8629, 0.7343, 0.0751], ["N", 0.127, 0.0631, 0.7983]]}, "structure_after_r2scan": {"lattice_angstrom": [[11.325, -0.168, -0.053], [-0.168, 11.268, 0.045], [-0.053, 0.045, 11.466]], "sites_fractional": [["O", 0.2095, 0.3348, 0.2335], ["O", 0.9013, 0.3085, 0.5929], ["O", 0.4655, 0.0471, 0.7738], ["Mg", 0.4221, 0.626, 0.4946], ["N", 0.7122, 0.6839, 0.6836], ["Ta", 0.4843, 0.3483, 0.4936], ["Mg", 0.1012, 0.2736, 0.9489], ["O", 0.7875, 0.3153, 0.3508], ["Ta", 0.7693, 0.3632, 0.5082], ["Ta", 0.744, 0.6076, 0.0575], ["O", 0.1906, 0.6394, 0.7831], ["O", 0.7436, 0.9807, 0.1243], ["N", 0.6424, 0.7182, 0.1385], ["N", 0.9618, 0.9131, 0.2202], ["O", 0.2734, 0.6624, 0.9964], ["Ta", 0.6898, 0.0778, 0.5501], ["Mg", 0.2948, 0.9243, 0.2415], ["Ta", 0.573, 0.1766, 0.798], ["O", 0.3316, 0.0322, 0.5665], ["Ta", 0.8016, 0.8354, 0.7158], ["O", 0.4533, 0.7617, 0.8732], ["Mg", 0.3059, 0.1906, 0.2491], ["Mg", 0.4747, 0.5997, 0.9627], ["Mg", 0.3046, 0.3459, 0.0675], ["O", 0.6327, 0.4029, 0.5989], ["N", 0.3644, 0.4596, 0.9094], ["O", 0.4949, 0.5592, 0.7455], ["O", 0.8254, 0.1228, 0.4767], ["Mg", 0.314, 0.1123, 0.7195], ["O", 0.5918, 0.0975, 0.9565], ["N", 0.9624, 0.7643, 0.6902], ["O", 0.3382, 0.9565, 0.9498], ["Mg", 0.3233, 0.6624, 0.1569], ["O", 0.2234, 0.8655, 0.3895], ["N", 0.8207, 0.5168, 0.4812], ["O", 0.4566, 0.5364, 0.1304], ["Ta", 0.1074, 0.6824, 0.6344], ["N", 0.7099, 0.4954, 0.188], ["Mg", 0.265, 0.8, 0.8806], ["N", 0.7, 0.1324, 0.7065], ["O", 0.8837, 0.1972, 0.1606], ["Mg", 0.1141, 0.4745, 0.2053], ["N", 0.9789, 0.2979, 0.8208], ["N", 0.1451, 0.6864, 0.2057], ["O", 0.9479, 0.4664, 0.2406], ["Ta", 0.8051, 0.8267, 0.2003], ["Mg", 0.8636, 0.5931, 0.6412], ["Mg", 0.0548, 0.9163, 0.4075], ["Mg", 0.5059, 0.9381, 0.9048], ["N", 0.5497, 0.4287, 0.3599], ["O", 0.8249, 0.7137, 0.322], ["O", 0.6543, 0.8637, 0.8072], ["Ta", 0.8263, 0.3562, 0.8766], ["O", 0.6483, 0.5951, 0.9203], ["Mg", 0.2167, 0.3639, 0.4163], ["Ta", 0.8244, 0.3581, 0.1989], ["O", 0.4021, 0.0461, 0.3006], ["N", 0.3736, 0.4619, 0.5635], ["O", 0.1385, 0.4324, 0.023], ["Ta", 0.7183, 0.1351, 0.0686], ["O", 0.2005, 0.8465, 0.7001], ["O", 0.2541, 0.2041, 0.9768], ["O", 0.8234, 0.4764, 0.7643], ["O", 0.1409, 0.5204, 0.3834], ["Ta", 0.0494, 0.3648, 0.6713], ["Mg", 0.6356, 0.818, 0.4889], ["O", 0.1999, 0.3979, 0.7635], ["O", 0.5565, 0.9705, 0.4968], ["N", 0.6626, 0.2728, 0.1418], ["O", 0.1226, 0.2822, 0.5506], ["O", 0.2582, 0.6871, 0.5454], ["Ta", 0.5397, 0.7641, 0.2562], ["O", 0.4297, 0.2848, 0.1621], ["Mg", 0.6512, 0.489, 0.7533], ["Ta", 0.2005, 0.037, 0.9807], ["O", 0.117, 0.8762, 0.9533], ["O", 0.0306, 0.1152, 0.0124], ["Ta", 0.3723, 0.4206, 0.7278], ["O", 0.411, 0.8218, 0.1688], ["O", 0.5755, 0.6782, 0.405], ["O", 0.7641, 0.9055, 0.5737], ["Ta", 0.1943, 0.6855, 0.3638], ["Ta", 0.5554, 0.7252, 0.743], ["O", 0.8467, 0.442, 0.0151], ["N", 0.1881, 0.0386, 0.1561], ["Mg", 0.0453, 0.7896, 0.0908], ["N", 0.4391, 0.272, 0.7175], ["Ta", 0.4361, 0.0937, 0.4519], ["O", 0.364, 0.6685, 0.3321], ["O", 0.6515, 0.8765, 0.3074], ["O", 0.479, 0.7717, 0.6055], ["O", 0.8081, 0.1864, 0.9374], ["O", 0.0501, 0.1081, 0.3453], ["Mg", 0.3117, 0.859, 0.5616], ["Mg", 0.9422, 0.1144, 0.8635], ["Ta", 0.5453, 0.4024, 0.1965], ["Mg", 0.9947, 0.1595, 0.4972], ["O", 0.6531, 0.3348, 0.8491], ["Mg", 0.9519, 0.5907, 0.3757], ["N", 0.582, 0.1979, 0.4909], ["Ta", 0.0643, 0.9455, 0.7187], ["O", 0.041, 0.9989, 0.5662], ["N", 0.3592, 0.2469, 0.4266], ["O", 0.0477, 0.7269, 0.4616], ["Ta", 0.0215, 0.0718, 0.1886], ["Mg", 0.7013, 0.5743, 0.3562], ["O", 0.9043, 0.9645, 0.7899], ["N", 0.0372, 0.5279, 0.6315], ["Ta", 0.2187, 0.5308, 0.9097], ["N", 0.8685, 0.726, 0.0737], ["N", 0.1417, 0.0726, 0.7984]]}, "run_times": ["r²SCAN and HSE06 on the channel's crystal in our DFT code (4 atoms): 11 s on 16 vCPUs (Intel Xeon).", "melt, quench and vibrations of the glass with PET-MAD, 6 runs (111 atoms): 2,278 to 2,385 s each on 4 vCPUs (AMD EPYC).", "r²SCAN relaxation of the glass in our DFT code, 6 runs (111 atoms): 126 to 722 s each on 16 vCPUs (AMD EPYC, Intel Xeon).", "levels of the glass in our DFT code, once with HSE06 and twice with dielectric-dependent PBE0, 6 runs (111 atoms): 217 to 468 s each on 16 vCPUs (AMD EPYC, Intel Xeon).", "melt and quench of the insulator on the channel with PET-MAD, 10 runs (297 atoms): 1,344 to 1,800 s each on 16 vCPUs (AMD EPYC, Intel Xeon).", "r²SCAN relaxation of the stack in our DFT code, 10 runs (387 atoms): 414 to 1,627 s each on 16 vCPUs (AMD EPYC, Intel Xeon)."]}